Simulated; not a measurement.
{"formula": "PdTe2O5", "space_group": "C2/c", "property": "band gap under pressure", "method": {"name": "r²SCAN+rVV10, from cells of slightly less and more volume with the shape and atoms relaxed, at 0 K", "program": "dft", "known_error": "In our tests of r²SCAN on nine mostly stiff crystals without moments, the gap's dE/d ln V was on average 1.0 eV from the measured one and its dE/dP 7 meV per GPa, though a soft crystal's error per GPa can be many times that."}, "notes": ["Its molecules, chains or layers are only weakly bound to one another, so the modulus, and any slope per GPa, is rough.", "The slopes leave out spin–orbit coupling, which can change them."], "caution": "Some of these results are doubtful; see the notes after them.", "values": {"gap_slope_with_pressure_meV_per_GPa": -11.5, "gap_slope_with_log_volume_eV": 0.51, "least_direct_gap_slope_with_log_volume_eV": 0.51, "hydrostatic_bulk_modulus_GPa": 44.6}, "structure": {"cell": {"a": 12.422, "b": 5.406, "c": 7.456, "beta": 111.59}, "sites": [["Pd", "4a", 0, 0, 0], ["Te", "8f", 0.1546, 0.4616, 0.3411], ["O", "4e", 0, 0.5896, 0.25], ["O", "8f", 0.1307, 0.2402, 0.1363], ["O", "8f", 0.1368, 0.2312, 0.5223]], "relaxed_in": "r²SCAN+rVV10", "starting_structure": "a calculated one from the Open Quantum Materials Database"}, "ground_state": {"method": "r²SCAN+rVV10", "program": "dft", "energy_above_hull_meV_per_atom": 72, "band_gap_eV": 1.05, "band_gap_with_spin_orbit_eV": 1.03, "magnetic_order": "none"}, "notes_on_the_results": {"notes": ["With 2% less and more volume (steps of 0.02 in ln V), and the shape and atoms relaxed, the pressure changes by +0.97 and −0.81 GPa, which is a bulk modulus of 44.6 GPa. Each 1% of volume changes a by 0.21%, b by 0.34% and c by 0.35%, and the angles too.", "The r²SCAN+rVV10 gap changes by −9 meV when squeezed and by +12 meV when stretched, so dE/d ln V is 0.51 eV and dE/dP is −11.5 meV per GPa.", "The gap stays direct, so the least direct gap has nearly the same slope.", "A slope of under 1 eV in the volume is within the method's error, so even its sign is unsure.", "The remaining notes are on the crystal's structure and ground state.", "In our tests on compounds of Rh, Ir, Pd, Pt or Au with oxygen or a halogen, so narrow a gap in r²SCAN+rVV10 was typically 45 to 65% narrower than HSE06's, which may itself be too wide."]}, "run_times": {"this_property": ["r²SCAN+rVV10 relaxation in a fixed cell, 9 runs (16 atoms, 200 k-points): from 8 s (1 step) to 31 s (5 steps) on 16 vCPUs, summing to 3.2 min.", "r²SCAN+rVV10 single point with band energies, 3 runs (16 atoms, 36 k-points): from 5 s (bands at 52 k-points) to 6 s (bands at 36 k-points) on 16 vCPUs, summing to 16 s.", "Together these used 56 vCPU-minutes."]}}